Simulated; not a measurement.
{"formula": "La4OsBr4", "space_group": "C2/c", "property": "Mössbauer parameters", "of": {"nucleus": "189Os"}, "method": {"name": "r²SCAN+rVV10", "program": "dft", "known_error": "These runs use's own PAW data, which differ from the ground state's."}, "notes": ["The parameters are for atoms at rest. Velocities are for the γ ray of 36.2 keV. The coupling is eQVzz, for the ground level's tabulated quadrupole moment Q of +860 mb (Stone, IAEA, INDC(NDS)-0833, 2021).", "The isomer shift is against a source of ¹⁸⁹Ir, from the density at the nucleus by a straight line that is fitted to the measured shifts of 5 sites. So few sites, none of them in an alloy, make the known error itself unsure, and three of them are complex ions, which we calculated in salts of our own choice. We haven't compared this nucleus's calculated couplings with measured ones.", "Spin–orbit coupling is left out, which can move the gradients at and beside Os. In our tests it moved some heavy elements' by next to nothing, and Bi's in Bi₂Se₃ by over half."], "caution": "The crystal's structure or ground state is in some doubt; see the notes after the results.", "values": {"sites": {"Os": {"isomer_shift_mm_per_s": -1.91, "quadrupole_coupling_mm_per_s": 7.95, "Vzz_1e21_V_per_m2": 11.2, "asymmetry": 0.19, "Vzz_axis": "towards a neighbouring Os"}}}, "structure": {"cell": {"a": 13.301, "b": 13.281, "c": 6.68, "beta": 91.32}, "sites": [["La", "8f", 0.0801, 0.1742, 0.4984], ["La", "8f", 0.1738, 0.0798, 0.0068], ["Os", "4e", 0, -0.0005, 0.25], ["Br", "8f", 0.1102, 0.3016, 0.0402], ["Br", "8f", 0.1983, 0.3909, 0.5441]], "relaxed_in": "r²SCAN+rVV10", "starting_structure": "a guess, made by putting other elements into another crystal's structure, and relaxing or resizing it with learned potentials"}, "ground_state": {"method": "r²SCAN+rVV10", "program": "dft", "energy_above_hull_meV_per_atom": 44, "magnetic_order": "none"}, "notes_on_the_results": {"notes": ["By Löwdin's projections in the DFT code, Os's d orbitals hold 6.87 electrons, and dxy + dx²−y² − (dxz + dyz)/2 − dz² is −0.03, with z along the axis of Vzz. These counts move charge from anions to cations, so they compare only between sites with like neighbours, and to about 0.03 electron. A positive imbalance makes Vzz more positive, but uneven p orbitals, which aren't counted, often outweigh it.", "The remaining notes are on the crystal's structure and ground state.", "In r²SCAN+rVV10, a gap as narrow as this crystal's is often half the real one, or less."]}, "run_times": {"this_property": ["r²SCAN+rVV10 single point with electric field gradients (18 atoms, 64 k-points): 1.7 min on 4 vCPUs (Intel Xeon).", "r²SCAN+rVV10 single point (18 atoms, 64 k-points): 30 s on 16 vCPUs (Intel Xeon).", "Together these used 15 vCPU-minutes."]}}